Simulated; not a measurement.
{"formula": "CeHf7O16", "space_group": "P1", "property": "dielectric response", "method": {"name": "r²SCAN perturbation theory, at 0 K", "program": "dft", "known_error": "In our tests against measurements, in r²SCAN, electronic permittivities over 5, in transition metals' compounds, were typically 16% too high (12 crystals), and static ones from 20 to 40 were 16% off (20, mostly measured at room temperature)."}, "notes": ["The indices and the reflectance, at normal incidence, hold well below the gap and above the vibrations, and the polarisability is by Clausius and Mossotti's relation. A single permittivity is a mean over directions, and the single index and the reflectance follow from the mean electronic permittivity. The principal indices are listed lowest first, and the birefringence is their spread.", "Tensors have x along a and y in the plane of a and b, and a Born tensor is that of the atom at its site's listed position, with a row for each direction of the field. An element's sites are numbered in the structure's order.", "The listed frequencies are harmonic, at Γ and transverse, with each degenerate set given once. Stability away from Γ wasn't calculated.", "The static permittivity is for a cell that keeps its shape, so it leaves out any part from a piezoelectric strain.", "The values leave out spin–orbit coupling.", "The remaining notes are on the crystal's structure and ground state.", "The gap in r²SCAN is typically 20 to 30% too narrow, by our tests.", "With spin–orbit coupling a gap in r²SCAN is usually too narrow, so it needn't be nearer the real one than the gap without."], "caution": "The crystal's structure or ground state is in some doubt; see the notes after the results.", "values": {"static_permittivity": 24.5, "electronic_permittivity": 5.03, "ionic_permittivity": 19.4, "refractive_index": 2.24, "principal_refractive_indices": [2.223, 2.228, 2.274], "birefringence": 0.051, "reflectance_below_the_gap": 0.147, "electronic_polarisability_Å3_per_formula_unit": 37.7, "static_permittivity_tensor": [[25.4, -0.1, -0.5], [-0.1, 26.5, -0.3], [-0.5, -0.3, 21.5]], "electronic_permittivity_tensor": [[5.0, -0.09, 0.01], [-0.09, 5.13, 0], [0.01, 0, 4.95]], "born_charges_e": [{"site": "Ce", "mean": 5.52, "tensor": [[5.18, -0.07, -0.14], [-0.06, 5.95, 0.19], [0.06, 0.03, 5.43]]}, {"site": "Hf1", "mean": 5.3, "tensor": [[5.41, -0.26, -0.27], [-0.08, 5.63, 0.28], [-0.03, 0.02, 4.85]]}, {"site": "Hf2", "mean": 5.29, "tensor": [[5.02, 0.01, 0.32], [0.1, 5.48, -0.15], [0.32, 0.12, 5.36]]}, {"site": "Hf3", "mean": 5.3, "tensor": [[5.54, -0.22, 0.22], [-0.45, 5.12, -0.04], [-0.38, 0.09, 5.24]]}, {"site": "Hf4", "mean": 5.19, "tensor": [[5.11, -0.14, -0.19], [-0.26, 5.34, 0.27], [-0.04, -0.1, 5.11]]}, {"site": "Hf5", "mean": 5.26, "tensor": [[5.73, -0.27, -0.15], [-0.02, 5.06, 0.15], [-0.05, 0.05, 4.98]]}, {"site": "Hf6", "mean": 5.28, "tensor": [[4.97, 0.02, 0.04], [-0.17, 5.6, -0.39], [0.07, -0.12, 5.27]]}, {"site": "Hf7", "mean": 5.25, "tensor": [[5.4, -0.41, 0.32], [-0.46, 4.96, -0.57], [0.11, -0.15, 5.39]]}, {"site": "O1", "mean": -2.75, "tensor": [[-1.91, 0.16, -0.74], [0.1, -3.92, 0.42], [-0.86, 0.46, -2.42]]}, {"site": "O2", "mean": -2.67, "tensor": [[-2.28, 0.09, -0.1], [0.07, -3.01, -0.36], [0, -0.37, -2.71]]}, {"site": "O3", "mean": -2.7, "tensor": [[-2.84, -0.04, 0.25], [-0.08, -2.42, 0.21], [0.19, 0.15, -2.83]]}, {"site": "O4", "mean": -2.65, "tensor": [[-3.33, 0.21, -0.33], [0.25, -2.13, 0.78], [-0.46, 0.89, -2.48]]}, {"site": "O5", "mean": -2.65, "tensor": [[-3.42, 0.22, 0.3], [0.22, -2.04, -0.69], [0.44, -0.79, -2.5]]}, {"site": "O6", "mean": -2.69, "tensor": [[-2.0, 0.23, 0.71], [0.18, -3.59, -0.25], [0.83, -0.52, -2.47]]}, {"site": "O7", "mean": -2.67, "tensor": [[-2.45, 0.01, -0.01], [0, -2.83, 0.25], [0.04, 0.27, -2.72]]}, {"site": "O8", "mean": -2.6, "tensor": [[-2.81, -0.07, -0.27], [0, -2.32, -0.15], [-0.29, -0.06, -2.68]]}, {"site": "O9", "mean": -2.67, "tensor": [[-2.07, 0.25, -0.77], [0.19, -3.48, 0.23], [-0.78, 0.39, -2.45]]}, {"site": "O10", "mean": -2.56, "tensor": [[-2.33, -0.05, -0.04], [-0.02, -2.71, -0.17], [0.03, -0.23, -2.63]]}, {"site": "O11", "mean": -2.71, "tensor": [[-3.49, 0.16, -0.2], [0.08, -2.04, 0.89], [-0.38, 0.99, -2.6]]}, {"site": "O12", "mean": -2.59, "tensor": [[-2.84, -0.08, 0.27], [0.01, -2.34, -0.04], [0.27, 0, -2.58]]}, {"site": "O13", "mean": -2.68, "tensor": [[-3.49, 0.12, 0.3], [0.23, -1.96, -0.8], [0.5, -1.01, -2.6]]}, {"site": "O14", "mean": -2.65, "tensor": [[-2.17, 0.21, 0.54], [0.18, -3.23, -0.3], [0.64, -0.44, -2.56]]}, {"site": "O15", "mean": -2.61, "tensor": [[-2.24, 0.01, 0.18], [-0.05, -2.85, 0.32], [0.1, 0.34, -2.73]]}, {"site": "O16", "mean": -2.55, "tensor": [[-2.7, -0.08, -0.25], [0.06, -2.28, -0.07], [-0.34, -0.01, -2.68]]}], "infrared_active_frequencies_cm-1": [93, 95, 100, 104, 106, 108, 112, 115, 115, 124, 128, 136, 139, 148, 152, 197, 206, 212, 219, 222, 232, 246, 249, 255, 273, 278, 281, 293, 297, 301, 306, 313, 322, 354, 357, 366, 370, 376, 385, 396, 403, 434, 443, 453, 457, 458, 474, 477, 477, 484, 497, 506, 516, 517, 525, 530, 541, 551, 570, 579, 622, 637, 657, 674, 677, 681, 691, 702, 729], "permittivity_that_each_adds": [0.1, 0.27, 0.44, 0.06, 0.1, 0.49, 0.0, 0.17, 0.24, 0.12, 0.03, 0.05, 0.36, 0.88, 0.61, 1.87, 0.05, 0.52, 0.07, 1.29, 0.41, 0.9, 0.49, 0.58, 0.25, 0.28, 0.51, 0.1, 0.28, 0.24, 0.79, 0.08, 1.46, 0.27, 1.67, 0.22, 1.03, 0.37, 0.23, 0.32, 0.16, 0.35, 0.16, 0.0, 0.07, 0.03, 0.03, 0.02, 0.03, 0.03, 0.02, 0.02, 0.01, 0.05, 0.02, 0.04, 0.03, 0.0, 0.01, 0.03, 0.02, 0.0, 0.0, 0.0, 0.0, 0.0, 0.01, 0.0, 0.05], "other_optical_frequencies_cm-1": [], "highest_polar_longitudinal_frequency_cm-1": 768}, "structure": {"cell": {"a": 7.175, "b": 7.263, "c": 7.323, "alpha": 60.39, "beta": 60.82, "gamma": 89.68}, "sites": [["Ce", "1a", 0.0023, 0.0022, -0.0019], ["Hf", "1a", 0.0262, 0.5426, 0.9484], ["Hf", "1a", 0.0468, 0.026, 0.4463], ["Hf", "1a", 0.4942, 0.0048, 0.5104], ["Hf", "1a", 0.5095, 0.4938, 0.0093], ["Hf", "1a", 0.522, 0.0413, 0.9453], ["Hf", "1a", 0.5367, 0.5188, 0.4494], ["Hf", "1a", 0.9918, 0.5157, 0.5098], ["O", "1a", 0.0025, 0.3403, 0.8346], ["O", "1a", 0.1247, 0.8931, 0.7357], ["O", "1a", 0.1734, 0.8742, 0.2228], ["O", "1a", 0.1776, 0.3576, 0.1166], ["O", "1a", 0.3072, 0.4824, 0.3537], ["O", "1a", 0.3712, 0.6757, 0.6178], ["O", "1a", 0.4018, 0.1703, 0.697], ["O", "1a", 0.4065, 0.116, 0.2439], ["O", "1a", 0.4896, 0.8112, 0.8515], ["O", "1a", 0.6162, 0.3974, 0.7494], ["O", "1a", 0.6561, 0.8439, 0.1289], ["O", "1a", 0.6726, 0.3887, 0.2016], ["O", "1a", 0.8153, 0.0088, 0.3499], ["O", "1a", 0.8731, 0.1701, 0.6353], ["O", "1a", 0.8761, 0.6771, 0.7083], ["O", "1a", 0.8963, 0.6036, 0.2544]], "relaxed_in": "r²SCAN", "starting_structure": "an ordered model of a disordered alloy, made by putting other elements into a structure from the Materials Project or the Crystallography Open Database and relaxing it with the learned potential PET-OMat"}, "ground_state": {"method": "r²SCAN", "program": "dft", "energy_above_hull_meV_per_atom": 44, "magnetic_order": "none"}, "notes_on_the_results": {"notes": ["Of the 19.4 that the ions add to the mean permittivity, 1.87 comes from the vibration at 197 cm⁻¹ (kinetic energy 61% O and 38% Hf) and 1.67 from that at 357 cm⁻¹ (90% O). The lowest vibration that adds 0.1 or more is at 93 cm⁻¹ (87% Hf), and adds 0.10. The polar vibrations' mean frequency, weighted by what each adds and taken over inverse squares, is 202 cm⁻¹.", "The lowest optical vibration's kinetic energy is 87% Hf, and the highest one's 100% O.", "The remaining notes are on the crystal's structure and ground state.", "The ground state's band edges weren't searched for again with spin–orbit coupling, so its gap with that may be too wide."]}, "run_times": {"this_property": ["r²SCAN DFPT Γ-point phonons, permittivity and Born charges with their ground state (24 atoms, 60 k-points, 96-point k-mesh for the field's response in a reduced basis): 1.9 h on 16 vCPUs (AMD EPYC)."]}}